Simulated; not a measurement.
{"formula": "ZnInPS", "space_group": "R3m", "property": "surface energy and band edges", "of": {"face": "(1 1 -2 0)", "termination": "ZnInPS, with ZnInPS at 2.02 Å beneath it as cut"}, "method": {"name": "r²SCAN on a slab, with HSE06 for the band edges that are marked so", "program": "dft", "known_error": "In our tests on ten faces, ionisation energies were on average 0.4 eV off in HSE06 and 0.8 in r²SCAN, and up to 1.1 and 1.7 too low (MgO), and seven faces' affinities 0.3 and 0.4 eV off on average, and up to 0.9 and 1.2; the surface energy is untested."}, "notes": ["The cut breaks 4.4 In–P (2.49 Å) and 4.4 Zn–S (2.45 Å) bonds per nm², for the two new faces together.", "The slab is bare and stoichiometric. A learned potential (PET-OMat) chose its cut and starting positions, from which r²SCAN relaxed it, with its middle held. A reconstruction may have been missed.", "The remaining notes are on the crystal's structure and ground state.", "The gap in r²SCAN is typically 20 to 30% too narrow, by our tests."], "structure": {"cell": {"a": 4.033, "c": 19.538}, "sites": [["Zn", "3a", 0, 0, 0], ["In", "3a", 0, 0, 0.4977], ["P", "3a", 0, 0, 0.1196], ["S", "3a", 0, 0, 0.6279]], "relaxed_in": "r²SCAN", "starting_structure": "a calculated one from the Alexandria database", "slab": {"atoms": 40, "thickness_A": 20.2, "surface_cell": {"a": 6.92, "b": 6.99, "gamma": 109.7}}}, "values": {"surface_energy_J_per_m2": 0.54, "ionisation_energy_eV": 5.42, "electron_affinity_eV": 4.18, "ionisation_energy_hse06_eV": 5.67, "electron_affinity_hse06_eV": 3.97, "gap_at_face_eV": 1.24, "tensile_surface_stress_averaged_over_directions_N_per_m": 0.4, "outer_atoms_move_out_from_slab_middle_A": {"S": -0.21, "In": -0.35, "P": 0.39, "Zn": -0.58}}, "ground_state": {"method": "r²SCAN", "program": "dft", "energy_above_hull_meV_per_atom": 67, "magnetic_order": "none"}, "run_times": {"this_property": ["The learned potential PET-OMat, first guess at the structure, which DFT may not use (4 atoms): 10 s on 4 vCPUs (Intel Xeon).", "The learned potential PET-OMat, screening and relaxations of candidate slabs, 4 runs (at most 128 atoms): from 28 s (1 face) to 3.3 min (12 faces) on 16 vCPUs (AMD EPYC), summing to 5.5 min.", "r²SCAN relaxation in a fixed cell, 5 runs (cell with vacuum): from 8 s (20 atoms, 16 k-points, 5 steps) to 73 s (28 atoms, 81 k-points, 2 steps) on 16 vCPUs, summing to 2.7 min.", "r²SCAN single point, 10 runs: from 4 s (4 atoms, 120 k-points) to 63 s (28 atoms, 15 k-points, cell with vacuum) on 4 vCPUs, summing to 3.3 min.", "r²SCAN single point, 8 runs: from 9 s (20 atoms, 49 k-points, cell with vacuum) to 2.3 min (28 atoms, 112 k-points, cell with vacuum) on 16 vCPUs, summing to 6.8 min.", "r²SCAN single point with band energies, 2 runs (cell with vacuum): 31 s (40 atoms, 9 k-points, bands at 20 k-points) and 2.2 min (28 atoms, 112 k-points, bands at 32 k-points) on 16 vCPUs (AMD EPYC).", "r²SCAN single point with band energies, 2 runs (4 atoms, bands at 1 k-point): 4 s (196 k-points) and 4 s (108 k-points) on 4 vCPUs (AMD EPYC).", "HSE06 single point (4 atoms, 196 k-points): 8 s on 16 vCPUs (AMD EPYC).", "HSE06 single point, 2 runs (cell with vacuum): 13 s (28 atoms, 4 k-points) and 24 s (20 atoms, 15 k-points) on 16 vCPUs (AMD EPYC).", "Together these used 5.1 vCPU-hours.", "These runs were for 4 cuts of its faces together."]}}